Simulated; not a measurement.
{"formula": "Sc2NiCuGa4", "space_group": "Amm2", "property": "surface energy and work function", "of": {"face": "(1 0 2)", "terminations": ["half a plane of Sc, with Sc at 0.72 Å and Ga at 1.42 Å beneath it as cut", "half a plane of Sc, with Ga at 0.74 Å beneath it as cut"]}, "method": {"name": "r²SCAN on a slab", "program": "dft", "known_error": "In our r²SCAN tests, work functions were 0.2 eV too low on average and up to 0.7 (37 faces of 16 crystals), and five elements' mean surface energies within 21% of measurement; compounds' are untested."}, "notes": ["The slab has no spin, so any moment that Ni would take up at the face is left out.", "The surface stress is rough: in our test on one face of a metal, it went from 0.8 to 1.9 N/m with the mesh and the thickness.", "The cut leaves half of one plane on each side, and a face that ends in a whole plane can have very different values.", "The slab's two sides differ, so its energy and stress are their means, and any pair of numbers is in the order of the terminations.", "The slab is bare and stoichiometric. A learned potential (PET-OMat) chose its cut and starting positions, from which r²SCAN relaxed it, with its middle held. A reconstruction may have been missed, and no other thickness was tried."], "values": {"mean_surface_energy_J_per_m2": 1.58, "work_function_eV": [3.15, 4.19], "mean_tensile_surface_stress_averaged_over_directions_N_per_m": 1.4, "outer_atoms_move_out_from_slab_middle_A": [{"Sc": -0.31}, {"Sc": -0.12}]}, "structure": {"cell": {"a": 6.37, "b": 4.07, "c": 9.568}, "sites": [["Sc", "2a", 0, 0, 0], ["Sc", "2b", 0.5, 0, 0.156], ["Ni", "2a", 0, 0, 0.2816], ["Cu", "2b", 0.5, 0, 0.8714], ["Ga", "4c", 0.1973, 0, 0.7103], ["Ga", "4c", 0.2972, 0, 0.4425]], "relaxed_in": "r²SCAN", "starting_structure": "a calculated one from the Open Quantum Materials Database", "slab": {"atoms": 48, "thickness_A": 11.5, "surface_cell": {"a": 4.07, "b": 15.93, "gamma": 90.0}}}, "ground_state": {"method": "r²SCAN", "program": "dft", "energy_above_hull_meV_per_atom": 0, "magnetic_order": "none"}, "notes_on_the_results": {"notes": ["The cut breaks 27.8 Sc–Ga (2.83 to 3.16 Å), 6.2 Sc–Ni (2.92 Å), 4.6 Sc–Cu (2.72 to 2.90 Å), 3.1 Cu–Ga (2.47 Å), 3.1 Ga–Ga (2.64 Å), 3.1 Ni–Ga (2.44 Å) and 3.1 Sc–Sc (3.52 Å) bonds per nm², for the two new faces together.", "Another cut of this face gives 1.48 J/m², as the mean of its two sides."]}, "run_times": {"this_property": ["The learned potential PET-OMat, first guess at the structure, which DFT may not use (8 atoms): 7 s on 4 vCPUs (AMD EPYC).", "The learned potential PET-OMat, screening and relaxations of candidate slabs, 3 runs (at most 112 atoms): from 39 s (1 face) to 3.4 min (13 faces) on 16 vCPUs (AMD EPYC), summing to 4.7 min.", "r²SCAN relaxation in a fixed cell, 6 runs (cell with vacuum): from 19 s (24 atoms, 54 k-points, 5 steps) to 2.6 min (48 atoms, 27 k-points, 5 steps) on 16 vCPUs, summing to 6.8 min.", "r²SCAN single point, 11 runs: from 21 s (8 atoms, 2,156 k-points) to 3.4 min (48 atoms, 56 k-points, cell with vacuum) on 16 vCPUs (Intel Xeon), summing to 18 min.", "Together these used 7.8 vCPU-hours.", "These runs were for 6 cuts of its faces together."]}}